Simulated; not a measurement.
{"material": "amorphous Sc₀.₈Y₀.₂O₁.₅ on SiGe₃", "family": "amorphous insulators on silicon, germanium and other cubic channels", "design": {"channel": "SiGe3", "host": "Sc", "guest": "Y", "share": 0.2, "nitrogen": 0}, "what": "one cell of amorphous Sc₀.₈Y₀.₂O₁.₅", "formula": "Sc32Y8O60", "method": "Quenched from the melt with the learned potential PET-MAD, which also gave the vibrations, and relaxed with its cell in r²SCAN (our DFT code). The gap with vibrations is from one snapshot, so its difference from the gap at rest is noisy. A gap is at Γ. It passes over one filled level for every 20 anions, and up to as many empty ones that are spread over fewer than ten atoms. Our DFT code is version 0.2.0, and VASP is version 6.6.1, in our patched build r10. PET-MAD gives forces in two ways, as the gradient of its energy and by a quicker direct prediction, which needn't agree with it. This cell was quenched with the gradient, and the glasses in the method's own check against measurements with the direct forces. The optical permittivity is from r²SCAN in VASP.", "check_against_measurements": {"summary": "This method failed its check, against internal photoemission from one group on 12 channels and photoemission from seven groups on silicon. Between channels, a change in the insulator's conduction edge over the channel's valence edge was 0.68 eV off (root mean square), where 0.5 was allowed and predicting no change gives 0.70. A change of insulator was 0.69 eV off for electrons, against 0.64, and 0.87 for holes, against 0.92. Without silica, both were about twice as far off as predicting no change. Against internal photoemission, the conduction edges of insulators other than silica lay 0.5 eV too low on silicon, on average, and 0.5 eV too high on germanium. Barriers for holes were 0.7 eV too high on average, and Al₂O₃'s and HfO₂'s on silicon 0.9 to 2.3 eV too high. Nine of the alloy channels weren't compared, SiGe among them. The channel's gap, which the barrier for electrons subtracts, is unchecked, as are the density, the permittivity and the bonds.", "properties": {}}, "caveats": ["By our own rule, a cell is partly crystallised if its cations' strongest Bragg peak is over half a perfect crystal's. Glassy ones have 0.15 to 0.4 of it, and some lie between.", "The hybrid's gaps of these glasses can miss those of real films by about 2 eV either way. Silica's is 9.9 eV against a measured 8.9 (Afanas'ev and Stesmans, 2000)."], "quench_ps": 14.1, "partly_crystallised": false, "density_g_cm3": 4.037, "optical_permittivity_zz": 4.124, "gap_ev": {"r2scan": 4.394, "hse06": 5.604, "dielectric_dependent_pbe0": 6.293, "dielectric_dependent_pbe0_with_vibrations": 5.754}, "cations": {"Sc": {"anions_around": 5.875, "median_bond_angstrom": 2.102}, "Y": {"anions_around": 6.625, "median_bond_angstrom": 2.321}}, "largest_force_left_ev_angstrom": 0.056, "structure_from_learned_potential": {"lattice_angstrom": [[10.857, 0.0, 0.0], [0.0, 10.857, 0.0], [0.0, 0.0, 10.857]], "sites_fractional": [["O", 0.0875, 0.1114, 0.6524], ["Sc", 0.2049, 0.8977, 0.0478], ["Sc", 0.4123, 0.6881, 0.0013], ["O", 0.1301, 0.389, 0.5187], ["Sc", 0.8554, 0.3495, 0.8055], ["O", 0.3561, 0.019, 0.0806], ["Y", 0.129, 0.3043, 0.7031], ["Sc", 0.9157, 0.8202, 0.4854], ["O", 0.9041, 0.6994, 0.9095], ["Y", 0.0697, 0.5865, 0.8851], ["Sc", 0.916, 0.1138, 0.5367], ["O", 0.05, 0.1423, 0.414], ["O", 0.6694, 0.3412, 0.1209], ["O", 0.3907, 0.4356, 0.6148], ["O", 0.2303, 0.7514, 0.9319], ["Sc", 0.3003, 0.7378, 0.7397], ["O", 0.5014, 0.1249, 0.8303], ["O", 0.1698, 0.6172, 0.7042], ["Sc", 0.1232, 0.7585, 0.2981], ["O", 0.2865, 0.2753, 0.8145], ["O", 0.1666, 0.0119, 0.9026], ["Sc", 0.5669, 0.8319, 0.7034], ["O", 0.0806, 0.8858, 0.4267], ["O", 0.6695, 0.5758, 0.3], ["O", 0.5141, 0.3801, 0.8387], ["O", 0.3475, 0.1502, 0.591], ["O", 0.5836, 0.9791, 0.5839], ["O", 0.1636, 0.6099, 0.4115], ["O", 0.2823, 0.8148, 0.2118], ["Sc", 0.9269, 0.78, 0.085], ["Sc", 0.7563, 0.576, 0.947], ["Sc", 0.7795, 0.6071, 0.6309], ["O", 0.9302, 0.7172, 0.3348], ["O", 0.5021, 0.2745, 0.3134], ["O", 0.1093, 0.189, 0.1893], ["O", 0.8627, 0.138, 0.1475], ["Sc", 0.4867, 0.1475, 0.4488], ["O", 0.6317, 0.5151, 0.5564], ["Sc", 0.5621, 0.647, 0.4422], ["Y", 0.5158, 0.4564, 0.2005], ["O", 0.996, 0.4272, 0.23], ["O", 0.8465, 0.9843, 0.4134], ["O", 0.2611, 0.8972, 0.65], ["Sc", 0.178, 0.5128, 0.1648], ["Sc", 0.4382, 0.2787, 0.6978], ["O", 0.68, 0.9425, 0.8556], ["Y", 0.3145, 0.0426, 0.7761], ["Sc", 0.8586, 0.5546, 0.2918], ["Sc", 0.837, 0.8339, 0.7952], ["O", 0.7535, 0.2033, 0.8876], ["Sc", 0.2976, 0.4804, 0.4537], ["Sc", 0.3447, 0.4158, 0.9341], ["O", 0.396, 0.5902, 0.8461], ["Sc", 0.9845, 0.0496, 0.2598], ["O", 0.8731, 0.5018, 0.491], ["O", 0.3501, 0.5441, 0.0961], ["Sc", 0.5896, 0.2606, 0.9715], ["Y", 0.3191, 0.1956, 0.193], ["O", 0.7295, 0.4823, 0.7736], ["O", 0.4218, 0.3087, 0.0614], ["O", 0.7724, 0.8769, 0.1297], ["O", 0.9356, 0.7157, 0.6402], ["Sc", 0.6562, 0.7308, 0.1704], ["Sc", 0.0136, 0.0561, 0.818], ["O", 0.6911, 0.7108, 0.7731], ["O", 0.8353, 0.2461, 0.639], ["Sc", 0.5246, 0.5316, 0.7181], ["O", 0.5131, 0.8313, 0.0848], ["Sc", 0.08, 0.3163, 0.3511], ["Sc", 0.7351, 0.353, 0.5172], ["Y", 0.2079, 0.0204, 0.5009], ["Sc", 0.5158, 0.9765, 0.9665], ["Sc", 0.05, 0.562, 0.5711], ["Sc", 0.4298, 0.9165, 0.2376], ["O", 0.7209, 0.7617, 0.5207], ["O", 0.052, 0.9083, 0.1629], ["O", 0.8897, 0.4472, 0.9616], ["O", 0.8156, 0.6355, 0.1234], ["Sc", 0.7804, 0.0275, 0.0183], ["O", 0.3428, 0.0565, 0.3478], ["O", 0.4661, 0.6995, 0.6263], ["Sc", 0.6826, 0.1979, 0.2387], ["O", 0.2473, 0.3749, 0.294], ["O", 0.9206, 0.9379, 0.93], ["O", 0.0051, 0.2323, 0.8647], ["O", 0.0812, 0.6627, 0.1276], ["Sc", 0.6672, 0.9215, 0.4281], ["O", 0.6133, 0.0975, 0.0723], ["O", 0.5909, 0.0507, 0.3268], ["O", 0.1542, 0.431, 0.9986], ["O", 0.7925, 0.2496, 0.3835], ["Y", 0.6844, 0.1067, 0.7206], ["O", 0.4296, 0.5559, 0.3602], ["O", 0.5901, 0.2412, 0.5856], ["Y", 0.9827, 0.2974, 0.0618], ["O", 0.5884, 0.6048, 0.0409], ["O", 0.8705, 0.9865, 0.6784], ["O", 0.9965, 0.4575, 0.7302], ["O", 0.558, 0.8036, 0.3281], ["O", 0.433, 0.868, 0.8321]]}, "structure_after_r2scan": {"lattice_angstrom": [[11.164, -0.119, 0.134], [-0.119, 10.842, 0.086], [0.134, 0.086, 10.57]], "sites_fractional": [["O", 0.0949, 0.1058, 0.6568], ["Sc", 0.1992, 0.8871, 0.0473], ["Sc", 0.4124, 0.6921, 0.9998], ["O", 0.132, 0.3869, 0.5203], ["Sc", 0.8605, 0.3431, 0.8042], ["O", 0.3544, 0.0112, 0.0759], ["Y", 0.1344, 0.3018, 0.71], ["Sc", 0.9123, 0.8148, 0.4874], ["O", 0.8923, 0.6925, 0.9148], ["Y", 0.0587, 0.587, 0.8867], ["Sc", 0.9343, 0.1008, 0.5531], ["O", 0.0549, 0.1397, 0.4146], ["O", 0.6663, 0.3711, 0.0865], ["O", 0.3876, 0.44, 0.6141], ["O", 0.2307, 0.7485, 0.9263], ["Sc", 0.2973, 0.7351, 0.7379], ["O", 0.5036, 0.1268, 0.827], ["O", 0.1656, 0.6198, 0.6961], ["Sc", 0.1113, 0.7554, 0.2998], ["O", 0.2898, 0.2687, 0.8174], ["O", 0.1627, 0.006, 0.9061], ["Sc", 0.563, 0.8345, 0.7021], ["O", 0.082, 0.8805, 0.4348], ["O", 0.6602, 0.5827, 0.3032], ["O", 0.5101, 0.3856, 0.8315], ["O", 0.3521, 0.148, 0.5891], ["O", 0.5902, 0.9792, 0.5782], ["O", 0.1621, 0.6009, 0.3945], ["O", 0.2757, 0.8, 0.2068], ["Sc", 0.9195, 0.775, 0.0905], ["Sc", 0.7485, 0.5366, 0.977], ["Sc", 0.7765, 0.6081, 0.6382], ["O", 0.9321, 0.7045, 0.3401], ["O", 0.5021, 0.2722, 0.3006], ["O", 0.1202, 0.1829, 0.1874], ["O", 0.865, 0.1443, 0.1508], ["Sc", 0.4975, 0.145, 0.4454], ["O", 0.6309, 0.5183, 0.5614], ["Sc", 0.5599, 0.6533, 0.445], ["Y", 0.506, 0.462, 0.1991], ["O", 0.0088, 0.4242, 0.2338], ["O", 0.8599, 0.9875, 0.4162], ["O", 0.2656, 0.8994, 0.6525], ["Sc", 0.1764, 0.5217, 0.1681], ["Sc", 0.4385, 0.2822, 0.6905], ["O", 0.677, 0.9424, 0.8599], ["Y", 0.3165, 0.0433, 0.7831], ["Sc", 0.8453, 0.5328, 0.2994], ["Sc", 0.8245, 0.8268, 0.8059], ["O", 0.7481, 0.2034, 0.8809], ["Sc", 0.2958, 0.4842, 0.4534], ["Sc", 0.3409, 0.4189, 0.933], ["O", 0.3918, 0.5923, 0.8445], ["Sc", 0.9854, 0.0479, 0.2606], ["O", 0.87, 0.5028, 0.504], ["O", 0.3465, 0.5448, 0.0952], ["Sc", 0.5837, 0.2639, 0.9574], ["Y", 0.3266, 0.1901, 0.1897], ["O", 0.7401, 0.4766, 0.7832], ["O", 0.4221, 0.3101, 0.0566], ["O", 0.7711, 0.8774, 0.1479], ["O", 0.9302, 0.7123, 0.6478], ["Sc", 0.6526, 0.7305, 0.1728], ["Sc", 0.014, 0.0441, 0.8256], ["O", 0.6759, 0.7092, 0.7669], ["O", 0.8355, 0.2388, 0.6213], ["Sc", 0.5219, 0.5403, 0.7201], ["O", 0.514, 0.8313, 0.0862], ["Sc", 0.0955, 0.3123, 0.3492], ["Sc", 0.7312, 0.3633, 0.5165], ["Y", 0.2135, 0.0165, 0.5003], ["Sc", 0.5175, 0.979, 0.9669], ["Sc", 0.0454, 0.5566, 0.569], ["Sc", 0.417, 0.9004, 0.2352], ["O", 0.7261, 0.7652, 0.5143], ["O", 0.0489, 0.9035, 0.1665], ["O", 0.8998, 0.4363, 0.9666], ["O", 0.8103, 0.6272, 0.1324], ["Sc", 0.7756, 0.0292, 0.0285], ["O", 0.3596, 0.0461, 0.3465], ["O", 0.4634, 0.704, 0.6212], ["Sc", 0.6835, 0.226, 0.2262], ["O", 0.2583, 0.3739, 0.2916], ["O", 0.9104, 0.9329, 0.9418], ["O", 0.002, 0.2222, 0.8639], ["O", 0.0748, 0.6641, 0.1157], ["Sc", 0.6792, 0.9265, 0.4177], ["O", 0.6115, 0.1054, 0.0747], ["O", 0.6364, 0.0851, 0.3436], ["O", 0.1565, 0.4339, 0.9942], ["O", 0.7689, 0.3457, 0.3376], ["Y", 0.6855, 0.1063, 0.7142], ["O", 0.4277, 0.5656, 0.3606], ["O", 0.5912, 0.2445, 0.5817], ["Y", 0.0009, 0.2954, 0.0617], ["O", 0.5811, 0.6081, 0.0442], ["O", 0.8753, 0.9786, 0.6884], ["O", 0.0031, 0.4498, 0.7312], ["O", 0.5556, 0.8157, 0.3312], ["O", 0.433, 0.8682, 0.8357]]}, "run_times": ["r²SCAN and HSE06 on the channel's crystal in our DFT code (8 atoms): 227 s on 16 vCPUs (AMD EPYC).", "melt and quench of the insulator on the channel with PET-MAD, 10 runs (229 atoms): 816 to 1,332 s each on 16 vCPUs (AMD EPYC, Intel Xeon).", "r²SCAN relaxation of the stack in our DFT code, 10 runs (229 atoms): 188 to 735 s each on 16 vCPUs (AMD EPYC, Intel Xeon).", "melt, quench and vibrations of the glass with PET-MAD, on its energy's gradient, 6 runs (100 atoms): 3,482 to 4,461 s each on 4 vCPUs (AMD EPYC).", "r²SCAN relaxation of the glass in our DFT code, 6 runs (100 atoms): 92 to 617 s each on 16 vCPUs (AMD EPYC, Intel Xeon).", "levels of the glass in our DFT code, once with HSE06 and twice with dielectric-dependent PBE0, 6 runs (100 atoms): 216 to 330 s each on 16 vCPUs (AMD EPYC, Intel Xeon)."]}